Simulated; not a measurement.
{"formula": "La2Ir4Ga3Sb", "space_group": "P-4m2", "property": "orbital make-up of the electronic states", "method": {"name": "r²SCAN, with Löwdin's projections of the states", "program": "our DFT code", "known_error": "In our tests on 61 crystals, our DFT code and VASP agreed within 0.05 eV on a centre and 1 point on a share nine times in ten, but another choice of orbitals often changes a share by 10 to 60% of itself, and typically moves a centre by 0.1 eV, or by 0.3 for an early metal's d and 0.7 for a metal's p."}, "notes": ["Our DFT code projects the states on free atoms' orbitals, made orthogonal by Löwdin's method, and our own script averages over energy, so counts and shares are approximate.", "A shell's centre is the mean energy of the middle 80% of its filled states, over all its element's atoms, and its marks are the means around their 10% and 90% points. Its count includes its share of the bonds, so a formally empty shell has one too.", "Energies are from the Fermi level, and states are counted down to −12 eV, or −17 for La 5d, Ga 4s, Ga 4p, Sb 5s and Sb 5p. A shell may have gaps between its marks, so its centre is a mean and needn't be a level. Weight in a distant band can pull a mark far out, and the centre too.", "Densities of states are of both spins, and are converged to about 5%, except beside narrow peaks and in dips. Those at the Fermi level are averaged over about 0.1 eV, so beside a steep edge they take in its tail.", "The rest of the states lies in shells that aren't named, such as most elements' outer s, or in no orbital, as between the atoms. Most metals' empty p shells aren't projected on, so their neighbours' counts and shares take in part of that weight.", "The d shell of La is wide enough to take in part of the neighbours' states, so its weight in the filled states and at the Fermi level can be too high.", "The f shell of La is empty in the free atom, so its count is mixed in from other states, and its weight in the filled states and at the Fermi level depends much on the projection.", "These states are calculated without spin–orbit coupling, which would split Ir 5d and Sb 5p."], "values": {"filled_shells": {"La 5d": {"electrons_per_atom": 2.0, "centre_eV": -2.88, "lower_mark_eV": -7.2, "upper_mark_eV": -0.4}, "La 4f": {"electrons_per_atom": 0.2, "centre_eV": -1.84, "lower_mark_eV": -4.5, "upper_mark_eV": -0.2}, "Ir 5d": {"electrons_per_atom": 8.1, "centre_eV": -2.61, "lower_mark_eV": -4.7, "upper_mark_eV": -1.2}, "Ga 4s": {"electrons_per_atom": 1.2, "centre_eV": -7.01, "lower_mark_eV": -8.5, "upper_mark_eV": -2.6}, "Ga 4p": {"electrons_per_atom": 2.1, "centre_eV": -3.32, "lower_mark_eV": -7.1, "upper_mark_eV": -0.7}, "Sb 5s": {"electrons_per_atom": 1.4, "centre_eV": -10.37, "lower_mark_eV": -11.5, "upper_mark_eV": -4.5}, "Sb 5p": {"electrons_per_atom": 3.1, "centre_eV": -4.3, "lower_mark_eV": -7.3, "upper_mark_eV": -0.7}}, "states_at_the_fermi_level_per_eV_per_atom": 0.43, "mean_states_per_eV_per_atom_in_ranges_from_the_fermi_level": {"−1.5 to 0 eV": 0.57, "−0.3 to 0 eV": 0.52, "0 to 0.3 eV": 0.36, "0 to 1.5 eV": 0.5}, "shares_at_the_fermi_level_percent": {"Ir 5d": 33, "La 5d": 23, "Ga 4p": 17, "Sb 5p": 12, "La 4f": 4, "Ga 4s": 3, "the rest": 8}, "states_at_the_fermi_level_per_eV_per_atom_of_its_element": {"La 5d": 0.5, "La 4f": 0.078, "Ir 5d": 0.36, "Ga 4s": 0.048, "Ga 4p": 0.24, "Sb 5s": 0.019, "Sb 5p": 0.53}}, "structure": {"cell": {"a": 4.407, "c": 10.12}, "sites": [["La", "2g", 0, 0.5, 0.2352], ["Ir", "1a", 0, 0, 0], ["Ir", "1b", 0.5, 0.5, 0], ["Ir", "2g", 0, 0.5, 0.6338], ["Ga", "1c", 0.5, 0.5, 0.5], ["Ga", "2g", 0, 0.5, 0.8786], ["Sb", "1d", 0, 0, 0.5]], "relaxed_in": "r²SCAN", "starting_structure": "a calculated one from the Alexandria database"}, "ground_state": {"method": "r²SCAN", "program": "our DFT code", "energy_above_hull_meV_per_atom": 44, "magnetic_order": "none"}, "notes_on_the_results": {"notes": ["Within 1.5 eV of the Fermi level the density of states, per eV and atom and averaged over about 0.1 eV, is highest (0.91) at the lower end of that range. Within 1.5 eV of the Fermi level it is lowest (0.36) at +0.15 eV."]}, "run_times": {"this_property": ["Our DFT code, r²SCAN single point with density of states (10 atoms, 256 k-points, 1,575-point k-mesh for the density of states): 29 s on 16 vCPUs (AMD EPYC)."]}}